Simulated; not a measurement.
{"material": "amorphous SiO₂/largely crystalline HfO₂ with an oxide layer of 75% Al and 25% Te", "family": "dipole layers between amorphous silica and largely crystalline hafnia", "design": {"dopant": "Al", "codopant": "Te", "share": 25}, "added_cations_1e14_per_cm2": {"Al": 5.44, "Te": 1.81}, "method": "Learned potentials made this structure. NEP89 quenched the two films, and PET-MAD relaxed them, and then, with every mass set to 25 u, melted the middle of the stack at 5000 K, held it at 3200 K for 4.5 ps, cooled it to 1400 K in 9 ps and then to 100 K, and relaxed it. r²SCAN at 500 eV (PAW, Γ point, dipole correction) then relaxed it for up to 12 steps, towards 0.12 eV/Å. Atoms tagged 0 stayed where the potentials put them, and those tagged 2 moved as one body. The undoped stacks' and crystalline oxides' values were calculated beforehand in the DFT code, with the same PAW files. A threshold shift is the vacuum step of a blank, which is the same stack with a layer of HfO₂, less this stack's.", "check_against_measurements": "This method missed its check: for six elements, differences between mean shifts were 0.32 V off, where 0.25 was allowed and predicting no change gives 0.44. That supports a large change's direction, and not its size. The other quantities are unchecked. Measured with Al alone, in other stacks: +40 mV for each 10¹⁴/cm² (Suarez-Segovia et al., IEEE Electron Device Letters), and +0.12 V for 0.56 nm of its oxide (Zheng et al., IEEE Transactions on Electron Devices, 2022). No measured shift was compared for Te.", "limits": "There is no silicon channel, gate metal or fixed charge, and the layer was put at the interface by hand. The potentials have no explicit long-range electrostatics. PET-MAD's energies favour large dipoles more than r²SCAN's do, so it probably exaggerates differences between layers. The slab's free faces can set its gap. The melt's height is fixed by an assumed volume for each oxide, which the added thickness mostly repeats.", "note": "This is one small glass. Its step scatters from glass to glass by 0.6 to 1.2 V, depending on the layer, so only the mean of many is a prediction. A state's shares are as the DFT code divides it among the atoms, and another division would give other shares.", "zero_of_the_shifts": "The blank only adds HfO₂ to HfO₂, which should shift nothing, yet its vacuum step lies 0.26 ± 0.05 V from that of the stack with no layer, for an unknown cause. So the zero of these shifts is unsure by about that much, and those from the blank were mostly more negative than the measured ones. This layer's mean shift is negative from the blank and positive from the stack with no layer, so the calculation doesn't show which way it moves a threshold.", "threshold_shift_of_all_cells_V": {"mean": -0.056, "standard_error": 0.079, "cells": 127, "mean_from_the_stack_with_no_layer": 0.21}, "r2SCAN": {"vacuum_step_hafnia_less_silica_eV": -1.598, "slab_gap_eV": 4.273, "highest_filled_state_shares": {"O": 0.95, "Si": 0.0, "Hf": 0.05, "Al": 0.0, "Te": 0.0}, "lowest_empty_state_shares": {"O": 0.44, "Si": 0.0, "Hf": 0.15, "Al": 0.02, "Te": 0.39}, "threshold_shift_V": -0.401, "largest_force_left_eV_per_angstrom": 0.095, "dopants": {"Al": {"effective_coordination_number": 4.4, "oxygen_bond_angstrom": 1.815, "share_of_its_oxygens_on_Si": 0.05, "share_of_its_oxygens_on_Hf": 0.91}, "Te": {"effective_coordination_number": 3.46, "oxygen_bond_angstrom": 1.935, "share_of_its_oxygens_on_Si": 0.14, "share_of_its_oxygens_on_Hf": 0.71}}, "Si_O_Si_bridges": 47, "oxygens_on_one_Si": 2, "O_O_bonds": 0}, "HSE06_on_that_structure": {"vacuum_step_hafnia_less_silica_eV": -1.652, "slab_gap_eV": 5.32}, "structure_from_the_learned_potentials": {"cell_angstrom": [10.5, 10.5, 29.0], "elements": "O O O O Si O O Si O O O Si O O Si O O Si O O O O O O O O O O Si O Si O Si O O Si O Si O O O O Si O Si O O Si O O Si Si Si O O Si O O O O O Si Si O Si Si O Si Si Si O O O O O O O O O O O Hf Hf O Hf Hf O O O O O O O O O O O O O Hf O Hf O Hf O O O Hf O O O O Hf O O O O O Hf O Hf O Hf Hf Hf Hf Hf Hf Hf Hf O O O Hf Hf O O Hf O O O Hf O Hf Al Al Al O O O O Al O Te O Al Te O O O O Al O O O", "tags": "101111010100111100110011010010011000100010010101010101110000000101001001112111112221212111222121222222121211122211112212112111112122122222221112111111111111111111111", "positions_angstrom": [[1.26, 1.858, 9.998], [8.316, 8.392, 5.462], [4.111, 3.955, 11.626], [0.836, 0.132, 11.992], [1.231, 1.665, 11.622], [8.925, 4.676, 12.239], [6.318, 6.711, 5.283], [4.132, 2.338, 11.57], [1.421, 1.264, 5.537], [6.541, 0.506, 10.324], [6.534, 1.057, 5.962], [5.37, 5.598, 5.975], [4.566, 9.332, 10.318], [4.582, 5.17, 9.521], [8.976, 7.613, 10.808], [0.101, 2.697, 12.115], [9.181, 1.003, 5.603], [1.27, 0.757, 8.834], [7.459, 0.172, 12.864], [7.97, 2.342, 11.537], [0.269, 9.429, 5.738], [5.67, 9.144, 5.77], [8.07, 7.18, 12.063], [4.348, 6.802, 11.492], [2.613, 5.385, 7.578], [6.371, 5.195, 11.741], [7.86, 4.992, 8.139], [8.038, 2.604, 7.32], [4.874, 5.293, 11.113], [3.978, 0.631, 5.738], [2.709, 4.539, 6.194], [9.254, 6.294, 9.926], [3.671, 8.017, 10.626], [3.137, 3.019, 6.491], [5.168, 0.045, 8.035], [8.206, 8.943, 8.362], [1.184, 9.802, 9.554], [0.126, 0.5, 6.121], [1.202, 4.577, 5.602], [2.591, 0.856, 7.907], [2.706, 1.93, 12.25], [9.595, 8.329, 7.783], [6.825, 8.054, 6.044], [2.4, 8.509, 11.486], [2.78, 1.459, 6.406], [4.196, 1.531, 10.127], [8.992, 4.563, 5.8], [7.692, 5.68, 12.565], [10.44, 6.802, 5.809], [5.466, 1.814, 12.349], [10.389, 5.257, 6.282], [1.047, 9.294, 11.095], [3.793, 6.082, 8.419], [10.348, 8.264, 11.332], [9.472, 3.657, 9.9], [6.874, 1.189, 11.759], [3.939, 5.173, 5.306], [8.042, 10.459, 7.796], [7.034, 8.044, 7.673], [0.086, 0.824, 7.733], [4.993, 6.322, 7.375], [9.786, 8.22, 6.168], [7.77, 4.099, 6.79], [8.2, 8.756, 9.948], [9.235, 4.966, 9.009], [5.085, 0.223, 9.649], [6.305, 4.276, 6.131], [5.329, 0.082, 6.412], [9.246, 3.31, 11.468], [7.97, 1.132, 6.685], [10.423, 5.112, 7.917], [3.238, 7.394, 9.176], [4.609, 3.614, 14.757], [1.502, 7.612, 17.49], [5.587, 7.033, 23.663], [9.543, 7.306, 20.122], [4.449, 3.565, 19.898], [0.945, 10.026, 15.936], [5.364, 7.076, 15.678], [8.821, 0.155, 16.375], [8.35, 1.782, 21.9], [1.63, 8.779, 23.289], [4.216, 0.03, 22.19], [1.652, 3.555, 20.003], [9.464, 3.532, 22.19], [4.503, 5.347, 15.919], [5.628, 5.276, 21.707], [4.03, 8.903, 18.278], [2.503, 1.795, 18.488], [6.989, 3.489, 19.812], [8.029, 7.028, 23.715], [2.777, 0.029, 23.714], [3.101, 5.28, 21.901], [7.654, 5.7, 14.163], [0.336, 7.032, 23.661], [1.778, 10.194, 19.349], [5.587, 3.529, 23.664], [0.379, 8.778, 21.704], [2.778, 3.529, 23.717], [1.629, 5.279, 23.289], [8.028, 0.029, 23.713], [6.882, 8.778, 23.29], [6.898, 7.054, 19.75], [1.63, 1.777, 23.289], [2.204, 5.11, 18.293], [0.378, 5.28, 21.703], [9.759, 0.039, 19.914], [0.169, 1.291, 15.88], [4.451, 7.042, 20.113], [3.1, 1.781, 21.9], [8.352, 8.779, 21.9], [8.349, 5.28, 21.899], [0.905, 5.585, 16.68], [9.774, 4.576, 16.017], [7.588, 1.788, 18.131], [3.952, 3.546, 17.156], [8.028, 3.531, 23.717], [5.628, 1.771, 21.707], [5.916, 5.217, 19.58], [0.377, 1.771, 21.705], [8.652, 3.514, 18.46], [7.009, 8.796, 17.864], [6.88, 1.778, 23.291], [5.691, 8.811, 19.575], [3.212, 7.018, 18.512], [8.438, 6.94, 18.466], [0.57, 8.614, 19.628], [0.756, 1.717, 19.599], [4.215, 3.531, 22.193], [5.93, 1.714, 19.518], [2.778, 7.029, 23.714], [5.628, 8.777, 21.707], [1.729, 6.951, 19.974], [9.466, 0.03, 22.188], [6.88, 5.279, 23.291], [3.1, 8.78, 21.9], [0.337, 3.531, 23.659], [4.216, 7.031, 22.19], [5.588, 0.031, 23.663], [0.336, 0.03, 23.661], [6.964, 10.439, 19.807], [8.398, 10.417, 18.345], [4.454, 0.072, 20.148], [9.466, 7.03, 22.188], [6.694, 8.099, 16.128], [3.428, 0.189, 18.68], [8.908, 5.973, 15.33], [2.634, 5.701, 15.689], [10.432, 7.041, 15.53], [6.964, 9.378, 14.999], [9.759, 8.702, 17.945], [0.344, 8.507, 16.472], [4.766, 5.774, 17.939], [7.63, 0.644, 14.785], [10.238, 2.007, 17.802], [0.956, 5.234, 19.851], [3.812, 2.213, 15.795], [7.494, 5.159, 18.138], [4.867, 1.087, 17.923], [9.413, 1.358, 14.337], [1.909, 2.393, 15.57], [3.031, 3.495, 18.782], [9.655, 3.223, 20.079], [8.068, 7.037, 16.428], [10.147, 5.403, 18.5]]}, "structure_after_r2SCAN": {"cell_angstrom": [10.5, 10.5, 29.0], "elements": "O O O O Si O O Si O O O Si O O Si O O Si O O O O O O O O O O Si O Si O Si O O Si O Si O O O O Si O Si O O Si O O Si Si Si O O Si O O O O O Si Si O Si Si O Si Si Si O O O O O O O O O O O Hf Hf O Hf Hf O O O O O O O O O O O O O Hf O Hf O Hf O O O Hf O O O O Hf O O O O O Hf O Hf O Hf Hf Hf Hf Hf Hf Hf Hf O O O Hf Hf O O Hf O O O Hf O Hf Al Al Al O O O O Al O Te O Al Te O O O O Al O O O", "tags": "101111010100111100110011010010011000100010010101010101110000000101001001112111112221212111222121222222121211122211112212112111112122122222221112111111111111111111111", "positions_angstrom": [[1.21, 1.861, 10.0], [8.316, 8.392, 5.462], [4.013, 3.997, 11.647], [0.799, 0.134, 11.996], [1.175, 1.673, 11.625], [8.748, 4.583, 12.37], [6.318, 6.711, 5.283], [4.065, 2.376, 11.56], [1.421, 1.264, 5.537], [6.48, 0.505, 10.36], [6.534, 1.057, 5.962], [5.37, 5.598, 5.975], [4.501, 9.361, 10.31], [4.509, 5.11, 9.49], [8.959, 7.597, 10.809], [0.046, 2.694, 12.15], [9.181, 1.003, 5.603], [1.27, 0.757, 8.834], [7.01, 0.002, 12.976], [8.008, 2.139, 11.658], [0.269, 9.429, 5.738], [5.67, 9.144, 5.77], [8.047, 7.131, 12.045], [4.332, 6.805, 11.453], [2.613, 5.385, 7.578], [6.354, 5.154, 11.505], [7.86, 4.992, 8.139], [8.038, 2.604, 7.32], [4.81, 5.286, 11.063], [3.978, 0.631, 5.738], [2.709, 4.539, 6.194], [9.281, 6.294, 9.924], [3.64, 8.028, 10.615], [3.137, 3.019, 6.491], [5.168, 0.045, 8.035], [8.206, 8.943, 8.362], [1.184, 9.806, 9.564], [0.126, 0.5, 6.121], [1.202, 4.577, 5.602], [2.591, 0.856, 7.907], [2.651, 1.94, 12.244], [9.595, 8.329, 7.783], [6.825, 8.054, 6.044], [2.365, 8.492, 11.487], [2.78, 1.459, 6.406], [4.154, 1.557, 10.124], [8.992, 4.563, 5.8], [7.536, 5.659, 12.503], [10.44, 6.802, 5.809], [5.415, 1.922, 12.344], [10.389, 5.257, 6.282], [1.021, 9.295, 11.1], [3.793, 6.082, 8.419], [10.313, 8.276, 11.346], [9.358, 3.678, 9.973], [6.768, 1.129, 11.832], [3.939, 5.173, 5.306], [8.042, 10.459, 7.796], [7.034, 8.044, 7.673], [0.086, 0.824, 7.733], [4.993, 6.322, 7.375], [9.786, 8.22, 6.168], [7.77, 4.099, 6.79], [8.187, 8.743, 9.947], [9.235, 4.966, 9.009], [5.042, 0.243, 9.647], [6.305, 4.276, 6.131], [5.329, 0.082, 6.412], [9.15, 3.266, 11.538], [7.97, 1.132, 6.685], [10.423, 5.112, 7.917], [3.238, 7.398, 9.164], [3.494, 3.552, 15.105], [0.26, 7.537, 17.975], [4.348, 6.833, 23.978], [8.321, 7.111, 20.41], [3.222, 3.386, 20.209], [-0.095, 9.987, 16.476], [4.378, 6.906, 15.853], [7.716, 0.094, 16.674], [7.11, 1.582, 22.216], [0.39, 8.579, 23.605], [2.977, -0.17, 22.505], [0.44, 3.367, 20.328], [8.224, 3.332, 22.505], [3.409, 5.278, 16.258], [4.389, 5.076, 22.022], [2.803, 8.719, 18.614], [1.258, 1.616, 18.777], [5.755, 3.297, 20.167], [6.79, 6.828, 24.031], [1.538, -0.171, 24.029], [1.862, 5.08, 22.217], [7.111, 5.758, 14.035], [-0.903, 6.832, 23.977], [0.55, 10.036, 19.737], [4.348, 3.329, 23.98], [-0.86, 8.578, 22.02], [1.538, 3.329, 24.032], [0.39, 5.079, 23.604], [6.789, -0.171, 24.029], [5.642, 8.578, 23.606], [5.691, 6.893, 20.021], [0.391, 1.577, 23.605], [1.019, 4.931, 18.642], [-0.861, 5.08, 22.018], [8.514, -0.131, 20.199], [-0.865, 1.241, 16.295], [3.239, 6.828, 20.435], [1.861, 1.581, 22.216], [7.112, 8.579, 22.216], [7.11, 5.08, 22.215], [-0.221, 5.511, 17.022], [8.845, 4.527, 16.113], [6.352, 1.595, 18.469], [2.812, 3.41, 17.503], [6.789, 3.331, 24.032], [4.388, 1.571, 22.023], [4.701, 5.043, 19.907], [-0.862, 1.571, 22.021], [7.399, 3.302, 18.846], [5.824, 8.595, 18.054], [5.641, 1.578, 23.607], [4.479, 8.609, 19.864], [2.005, 6.831, 18.85], [7.239, 6.734, 18.736], [-0.644, 8.414, 19.935], [-0.466, 1.538, 19.933], [2.976, 3.331, 22.509], [4.692, 1.512, 19.838], [1.538, 6.829, 24.03], [4.389, 8.577, 22.022], [0.52, 6.746, 20.342], [8.227, -0.17, 22.503], [5.641, 5.079, 23.607], [1.861, 8.58, 22.215], [-0.902, 3.331, 23.974], [2.976, 6.831, 22.506], [4.348, -0.169, 23.978], [-0.903, -0.17, 23.977], [5.734, 10.208, 20.078], [7.172, 10.218, 18.614], [3.23, -0.106, 20.458], [8.227, 6.83, 22.503], [5.712, 7.92, 16.292], [2.182, 0.007, 18.999], [7.996, 5.949, 15.476], [1.581, 5.817, 16.197], [9.407, 7.044, 15.852], [6.248, 9.1, 15.112], [8.526, 8.548, 18.24], [-0.78, 8.457, 16.854], [3.622, 5.68, 18.25], [6.757, 0.422, 14.893], [9.037, 1.964, 18.144], [-0.255, 5.046, 20.181], [2.735, 2.123, 16.118], [6.281, 4.957, 18.468], [3.623, 0.912, 18.242], [8.516, 1.268, 14.677], [0.85, 2.318, 15.895], [1.812, 3.306, 19.089], [8.436, 3.058, 20.433], [6.986, 6.75, 16.659], [8.953, 5.224, 18.783]]}, "run_times": ["melt and quench of 2 cells with the learned potential PET-MAD, 64 runs (165 atoms): 1,908 to 4,987 s each on 4 vCPUs (AMD EPYC, Intel Xeon).", "r²SCAN relaxation, 128 runs (165 atoms): 108 to 736 s each on 16 vCPUs (AMD EPYC, Intel Xeon).", "HSE06 single point, 4 runs (165 atoms): 373 to 729 s each on 16 vCPUs (AMD EPYC, Intel Xeon)."]}